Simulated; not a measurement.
{"formula": "Ba2(ClO2)4·7H2O", "space_group": "C2/c", "property": "refractive index and optical absorption", "method": {"name": "r²SCAN+rVV10 by independent particles, moved to HSE06's gap, without excitons, local fields, phonons or spin–orbit coupling", "program": "dft", "known_error": "In our tests on 54 crystals with direct gaps over 1.2 eV, it missed the refractive index measured below the gap by 3% on average, while Abbe numbers were about a quarter too high, and absorption near the edge was often only half the measured."}, "notes": ["Local fields would lower the index and the absorption most for light polarised perpendicular to its layers. In our tests on four layered semiconductors, that index less the one within the layers was 0.2 to 0.6 too high, so a large birefringence may be half the real one, and a small one many times too small or of the wrong sign.", "Coordinates of k are in the reciprocal axes of the conventional cell.", "The remaining notes are on the crystal's structure and ground state.", "The gap in r²SCAN+rVV10 is typically 20 to 30% too narrow, by our tests."], "caution": "Some of these results are doubtful; see the notes after them.", "structure": {"cell": {"a": 18.046, "b": 13.488, "c": 6.623, "beta": 108.7}, "sites": [["Ba", "8f", 0.2424, 0.1262, 0.242], ["H", "8f", 0.0199, 0.3481, 0.6618], ["H", "8f", 0.0286, 0.0721, 0.8713], ["H", "8f", 0.0351, 0.3006, 0.3582], ["H", "8f", 0.0529, 0.1728, 0.1561], ["H", "8f", 0.0591, 0.0591, 0.1841], ["H", "8f", 0.1107, 0.2939, 0.9429], ["H", "8f", 0.1707, 0.3532, 0.1277], ["Cl", "8f", 0.0935, 0.4689, 0.3529], ["Cl", "8f", 0.1373, 0.1294, 0.6499], ["O", "4e", 0, 0.2565, 0.25], ["O", "4e", 0, 0.6954, 0.25], ["O", "4e", 0, 0.9704, 0.25], ["O", "8f", 0.079, 0.1146, 0.1192], ["O", "8f", 0.0856, 0.3914, 0.5241], ["O", "8f", 0.1663, 0.301, 0.0205], ["O", "8f", 0.1757, 0.4516, 0.3244], ["O", "8f", 0.1892, 0.0587, 0.8285], ["O", "8f", 0.1903, 0.1987, 0.5638]], "relaxed_in": "r²SCAN+rVV10", "starting_structure": "a measured one from the Crystallography Open Database"}, "values": {"refractive_index_at_long_wavelengths": 1.65, "electronic_permittivity": 2.72, "refractive_index_at_589_nm": 1.67, "refractive_index_at_589_nm_by_polarisation": {"at 54° from c": 1.62, "along b": 1.66, "at 36° from a": 1.72}, "birefringence_at_long_wavelengths": 0.09, "birefringence_at_589_nm": 0.095, "abbe_number": 52, "onset_of_direct_absorption_at_1_per_μm_eV": 4.75, "onset_above_band_gap_eV": 0.29, "onset_of_direct_absorption_at_10_per_μm_eV": 7.15, "direct_absorption_at_589_nm_per_μm": 0, "efficiency_of_an_ideal_solar_cell_0.5_μm_thick_by_direct_absorption_percent": 0.0}, "ground_state": {"method": "r²SCAN+rVV10", "program": "dft", "energy_above_hull_meV_per_atom": 135, "magnetic_order": "none"}, "notes_on_the_results": {"notes": ["Every transition is moved up by 1.38 eV, which makes the least direct gap 4.46 eV, as in HSE06. That is also its band gap.", "The transition across r²SCAN+rVV10's least direct gap, at the zone-boundary point k = (1, 0, 0), is forbidden or nearly so: its Kane energy 2|p|²/m is under 0.01 eV. The first transition at that point whose mean Kane energy is 1 eV or more lies 2.97 eV higher.", "Some polarisation reaches 1 per μm at 4.63 eV, but from 5.00 to 5.19 eV none does, and only at 5.23 eV do they all. The first polarisation lies along b and the last at 24° from a, 90° apart. In between, the strongest absorption falls back to 0.33 per μm, at 5.04 eV.", "Up to 11 eV, the mean ε₂, smoothed by 0.1 eV, has a peak of 3.5 at 8.2 eV.", "A weaker band lies below the main absorption, and the onset at 1 per μm may be either's.", "The onsets share the error of HSE06's gap. In our tests on crystals other than halides to which it gave 4 to 6 eV, HSE06 missed 14 measured band gaps by 0.4 eV on average, nearly always too narrow, and 28 edges of absorption by as much, either way."]}, "run_times": {"this_property": ["HSE06 single point with band energies (70 atoms, 9 k-points, bands at 5 k-points): 43 s on 16 vCPUs (Intel Xeon).", "r²SCAN+rVV10 single point with independent-particle optics (70 atoms, 30 k-points, 350 bands, k·p interpolation between the k-points): 2.8 min on 16 vCPUs (Intel Xeon).", "r²SCAN+rVV10 single point with independent-particle optics (70 atoms, 30 k-points, 1 k-point for the optics, 121 empty bands): 93 s on 16 vCPUs (Intel Xeon).", "Together these used 81 vCPU-minutes."]}}